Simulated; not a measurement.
{"formula": "BaSnO3", "space_group": "C2/c", "property": "electric field gradients and quadrupole couplings", "method": {"name": "r²SCAN", "program": "dft", "known_error": "In our tests on 74 crystals, 83 quadrupole couplings of various elements lay typically 10% from the measured ones, and within 25% four times in five, though small ones can be far off."}, "notes": ["The gradients are for atoms at rest. Vzz is the tensor's principal value of largest size. A coupling is the size of eQVzz/h, for the isotope's tabulated quadrupole moment Q (Stone, IAEA, INDC(NDS)-0833, 2021). A site's number counts its element's sites in the structure's order.", "Spin–orbit coupling is left out, which can move the gradients at and beside Sn. In our tests it moved some heavy elements' by next to nothing, and Bi's in Bi₂Se₃ by over half.", "The remaining notes are on the crystal's structure and ground state.", "The gap in r²SCAN is typically 20 to 30% too narrow, by our tests."], "caution": "Some of these results are doubtful; see the notes after them.", "structure": {"cell": {"a": 11.538, "b": 10.498, "c": 5.513, "beta": 92.67}, "sites": [["Ba", "8f", 0.2062, 0.1089, 0.2906], ["Sn", "4e", 0, 0.4247, 0.25], ["Sn", "4e", 0, 0.7503, 0.25], ["O", "8f", 0.0937, 0.2959, 0.4479], ["O", "8f", 0.0929, 0.4267, 0.928], ["O", "8f", 0.129, 0.1321, 0.8497]], "relaxed_in": "r²SCAN", "starting_structure": "a calculated one from the Alexandria database"}, "values": {"sites": {"Ba": {"Vzz_1e21_V_per_m2": 5.67, "asymmetry": 0.86, "isotope": "137Ba", "quadrupole_coupling_size_MHz": 32.4, "highest_NQR_line_MHz": 18.1}, "Sn1": {"Vzz_1e21_V_per_m2": 10.4, "asymmetry": 0.45}, "Sn2": {"Vzz_1e21_V_per_m2": -10.1, "asymmetry": 0.0}, "O1": {"Vzz_1e21_V_per_m2": 6.63, "asymmetry": 0.9, "Vzz_axis": "at 41° to its shortest bond (to Sn)", "isotope": "17O", "quadrupole_coupling_size_MHz": 4.1, "highest_NQR_line_MHz": 1.1}, "O2": {"Vzz_1e21_V_per_m2": -4.3, "asymmetry": 0.68, "Vzz_axis": "at 70° to its shortest bond (to Sn)", "isotope": "17O", "quadrupole_coupling_size_MHz": 2.66, "highest_NQR_line_MHz": 0.743}, "O3": {"Vzz_1e21_V_per_m2": 7.88, "asymmetry": 0.08, "Vzz_axis": "towards a neighbouring Sn", "isotope": "17O", "quadrupole_coupling_size_MHz": 4.88, "highest_NQR_line_MHz": 1.46}}}, "ground_state": {"method": "r²SCAN", "program": "dft", "energy_above_hull_meV_per_atom": 136, "magnetic_order": "none"}, "notes_on_the_results": {"notes": ["By Löwdin's projections, O1's p orbital along the axis of Vzz holds 1.57 electrons, and the two across it 1.74 each on average; O2's p orbital along the axis of Vzz holds 1.75 electrons, and the two across it 1.64 each on average; O3's p orbital along the axis of Vzz holds 1.54 electrons, and the two across it 1.75 each on average. These counts move charge from anions to cations, so they compare only between sites with like neighbours, and to about 0.03 electron. In our tests such counts followed large changes of a gradient, but not always those of about 10%.", "Where the asymmetry is near 1, Vzz's sign and axis say little.", "The remaining notes are on the crystal's structure and ground state.", "The crystal lies 136 meV per atom above another structure of this formula, a measured one (COD 1538370) in space group Pm-3m."]}, "run_times": {"this_property": ["r²SCAN single point with electric field gradients (20 atoms, 128 k-points): 13 s on 16 vCPUs (AMD EPYC).", "r²SCAN single point (20 atoms, 128 k-points): 16 s on 16 vCPUs (AMD EPYC).", "Together these used 7.7 vCPU-minutes."]}}